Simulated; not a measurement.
{"formula": "Rb2PuCl5", "space_group": "Pnma", "property": "band gap", "method": {"name": "HSE06, without phonons or spin–orbit coupling", "program": "dft", "known_error": "We have no test on such magnets, and in our tests on four magnetic dioxides of actinides HSE06 missed the measured gap by 0.3 eV on average."}, "notes": ["Spin–orbit coupling, which is left out, splits a partly filled f shell, and may change this gap markedly.", "Coordinates of k are in the reciprocal axes of the conventional cell.", "The remaining notes are on the crystal's structure and ground state.", "A partly filled 5f shell has several states in r²SCAN, and a calculation can end in one that is up to 0.1 eV per atom above the lowest, with another gap and another ranking of the magnetic orders.", "r²SCAN puts the filled 5f levels of plutonium too high and the empty ones too low, so the real gap may be much wider than r²SCAN's, as it was by 1.5 to 2 eV in our tests of three dioxides.", "r²SCAN+rVV10 can choose the wrong magnetic order, or give one to a crystal that really has none."], "caution": "The crystal's structure or ground state is in some doubt; see the notes after the results.", "structure": {"cell": {"a": 12.874, "b": 8.959, "c": 8.035}, "sites": [["Rb", "8d", 0.169, 0.0078, 0.0642], ["Pu", "4c", 0.0035, 0.25, 0.5656], ["Cl", "4c", 0.009, 0.25, 0.9133], ["Cl", "4c", 0.1831, 0.25, 0.3848], ["Cl", "4c", 0.2982, 0.25, 0.8478], ["Cl", "8d", 0.0715, 0.5405, 0.6686]], "relaxed_in": "r²SCAN+rVV10", "starting_structure": "a calculated one from the Materials Project"}, "values": {"band_gap_eV": 3.48, "gap_type": "direct", "valence_top_at": "Γ", "conduction_bottom_at": "Γ", "least_direct_gap_eV": 3.48, "band_gap_with_spin_orbit_eV": null}, "ground_state": {"method": "r²SCAN+rVV10", "program": "dft", "energy_above_hull_meV_per_atom": 0, "band_gap_eV": 0.96, "band_gap_with_spin_orbit_eV": 0.78, "magnetic_order": "ferromagnetic", "kind_of_order_is_decided_in_this_method": false}, "notes_on_the_results": {"notes": ["Both edges belong to the majority spin.", "The conduction bands are as low at the zone-boundary point k = (0.5, 0, 0.5), to within 0.01 eV.", "HSE06 with spin–orbit coupling isn't set up here for magnets. The change that the coupling makes in r²SCAN+rVV10 would leave a gap of 3.30 eV, but what it does to this partly filled shell there needn't hold in HSE06.", "The remaining notes are on the crystal's structure and ground state.", "The ground state's moments on plutonium are the spins alone, without the orbital moments that spin–orbit coupling brings. The real moments on plutonium, and their order, may be quite different, or they may vanish.", "The magnetic order is undecided, since the lowest states are too close to rank with confidence.", "The ground state's band edges weren't searched for again with spin–orbit coupling, so its gap with that may be too wide."]}, "run_times": {"this_property": ["HSE06 single point with band energies, 2 runs (32 atoms, 8 k-points, bands at 4 k-points, spin-polarised): 11 to 16 min each on 32 vCPUs (AMD EPYC).", "PBEsol+U single point, 2 runs (32 atoms, 4 k-points, spin-polarised): 26 to 51 s each on 4 vCPUs (AMD EPYC).", "PBEsol+U search for the lowest filling of the orbitals (32 atoms, 4 k-points, spin-polarised, light settings): 3.7 min on 4 vCPUs (AMD EPYC).", "Together these used 15 vCPU-hours."]}}